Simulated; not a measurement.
{"formula": "CsK(H6TeO6)(SO4)", "space_group": "P2_1/c", "property": "electric field gradients and quadrupole couplings", "method": {"name": "r²SCAN", "program": "dft", "known_error": "In our tests on 74 crystals, 83 quadrupole couplings of various elements lay typically 10% from the measured ones, and within 25% four times in five, though small ones can be far off."}, "notes": ["The gradients are for atoms at rest. Vzz is the tensor's principal value of largest size. A coupling is the size of eQVzz/h, for the isotope's tabulated quadrupole moment Q (Stone, IAEA, INDC(NDS)-0833, 2021). A site's number counts its element's sites in the structure's order.", "Spin–orbit coupling is left out, which can move the gradients at and beside Te. In our tests it moved some heavy elements' by next to nothing, and Bi's in Bi₂Se₃ by over half.", "Our tests had no ²H. Where water or a CH₃, NH₃ or NH₄ group turns, a measured coupling is an average, and can be far smaller.", "The remaining notes are on the crystal's structure and ground state.", "The gap in r²SCAN is typically 20 to 30% too narrow, by our tests."], "caution": "Some of these results are doubtful; see the notes after them.", "structure": {"cell": {"a": 12.594, "b": 6.574, "c": 15.12, "beta": 126.33}, "sites": [["Cs", "4e", 0.002, 0.2215, 0.1361], ["K", "4e", 0.4673, 0.2081, 0.3489], ["H", "4e", 0.0512, 0.2362, 0.4305], ["H", "4e", 0.2509, 0.5155, 0.8824], ["H", "4e", 0.2541, 0.036, 0.8677], ["H", "4e", 0.2942, 0.5631, 0.6078], ["H", "4e", 0.3115, 0.5186, 0.1416], ["H", "4e", 0.476, 0.7007, 0.4119], ["Te", "4e", 0.2891, 0.2421, 0.5167], ["S", "4e", 0.2238, 0.7474, 0.2292], ["O", "4e", 0.091, 0.7005, 0.1982], ["O", "4e", 0.1296, 0.2422, 0.007], ["O", "4e", 0.1963, 0.115, 0.8789], ["O", "4e", 0.2243, 0.7335, 0.1311], ["O", "4e", 0.2371, 0.5144, 0.9404], ["O", "4e", 0.2632, 0.5445, 0.7753], ["O", "4e", 0.3202, 0.5971, 0.3129], ["O", "4e", 0.358, 0.0131, 0.1028], ["O", "4e", 0.3709, 0.0925, 0.6519], ["O", "4e", 0.4469, 0.2304, 0.5238]], "relaxed_in": "r²SCAN", "starting_structure": "a calculated one from the Materials Project"}, "values": {"sites": {"Cs": {"Vzz_1e21_V_per_m2": -3.51, "asymmetry": 0.63, "isotope": "133Cs", "quadrupole_coupling_size_MHz": 0.291, "highest_NQR_line_MHz": 0.06}, "K": {"Vzz_1e21_V_per_m2": -1.57, "asymmetry": 0.48, "Vzz_axis": "at 31° to its shortest bond (to O)", "isotope": "39K", "quadrupole_coupling_size_MHz": 2.29, "highest_NQR_line_MHz": 1.19}, "H1": {"Vzz_1e21_V_per_m2": 3.1, "asymmetry": 0.12, "isotope": "2H", "quadrupole_coupling_size_MHz": 0.214, "highest_NQR_line_MHz": 0.167}, "H2": {"Vzz_1e21_V_per_m2": 3.14, "asymmetry": 0.13, "isotope": "2H", "quadrupole_coupling_size_MHz": 0.217, "highest_NQR_line_MHz": 0.17}, "H3": {"Vzz_1e21_V_per_m2": 3.2, "asymmetry": 0.11, "isotope": "2H", "quadrupole_coupling_size_MHz": 0.221, "highest_NQR_line_MHz": 0.172}, "H4": {"Vzz_1e21_V_per_m2": 3.28, "asymmetry": 0.09, "isotope": "2H", "quadrupole_coupling_size_MHz": 0.227, "highest_NQR_line_MHz": 0.176}, "H5": {"Vzz_1e21_V_per_m2": 3.14, "asymmetry": 0.11, "isotope": "2H", "quadrupole_coupling_size_MHz": 0.217, "highest_NQR_line_MHz": 0.169}, "H6": {"Vzz_1e21_V_per_m2": 3.25, "asymmetry": 0.09, "isotope": "2H", "quadrupole_coupling_size_MHz": 0.224, "highest_NQR_line_MHz": 0.174}, "Te": {"Vzz_1e21_V_per_m2": -2.44, "asymmetry": 0.84}, "S": {"Vzz_1e21_V_per_m2": 0.59, "asymmetry": 0.92, "isotope": "33S", "quadrupole_coupling_size_MHz": 0.986, "highest_NQR_line_MHz": 0.559}, "O1": {"Vzz_1e21_V_per_m2": 13.4, "asymmetry": 0.09, "isotope": "17O", "quadrupole_coupling_size_MHz": 8.3, "highest_NQR_line_MHz": 2.49}, "O2": {"Vzz_1e21_V_per_m2": -12.5, "asymmetry": 0.92, "isotope": "17O", "quadrupole_coupling_size_MHz": 7.72, "highest_NQR_line_MHz": 2.07}, "O3": {"Vzz_1e21_V_per_m2": -12.2, "asymmetry": 0.97, "isotope": "17O", "quadrupole_coupling_size_MHz": 7.55, "highest_NQR_line_MHz": 2.01}, "O4": {"Vzz_1e21_V_per_m2": 13.3, "asymmetry": 0.13, "isotope": "17O", "quadrupole_coupling_size_MHz": 8.25, "highest_NQR_line_MHz": 2.47}, "O5": {"Vzz_1e21_V_per_m2": -12.6, "asymmetry": 0.91, "isotope": "17O", "quadrupole_coupling_size_MHz": 7.78, "highest_NQR_line_MHz": 2.09}, "O6": {"Vzz_1e21_V_per_m2": 13.4, "asymmetry": 0.12, "isotope": "17O", "quadrupole_coupling_size_MHz": 8.26, "highest_NQR_line_MHz": 2.47}, "O7": {"Vzz_1e21_V_per_m2": 13.5, "asymmetry": 0.13, "isotope": "17O", "quadrupole_coupling_size_MHz": 8.39, "highest_NQR_line_MHz": 2.51}, "O8": {"Vzz_1e21_V_per_m2": -12.6, "asymmetry": 0.95, "isotope": "17O", "quadrupole_coupling_size_MHz": 7.81, "highest_NQR_line_MHz": 2.08}, "O9": {"Vzz_1e21_V_per_m2": -12.7, "asymmetry": 0.87, "isotope": "17O", "quadrupole_coupling_size_MHz": 7.86, "highest_NQR_line_MHz": 2.12}, "O10": {"Vzz_1e21_V_per_m2": -12.5, "asymmetry": 0.95, "isotope": "17O", "quadrupole_coupling_size_MHz": 7.74, "highest_NQR_line_MHz": 2.06}}}, "ground_state": {"method": "r²SCAN", "program": "dft", "energy_above_hull_meV_per_atom": 0, "magnetic_order": "none"}, "notes_on_the_results": {"notes": ["Where the asymmetry is near 1, Vzz's sign and axis say little.", "The remaining notes are on the crystal's structure and ground state.", "The crystal's relaxation began in space group Pc with 80 atoms in the primitive cell, and ended within 0.03 Å of the higher symmetry of space group P2_1/c."]}, "run_times": {"this_property": ["r²SCAN single point with electric field gradients (80 atoms, 36 k-points): 43 s on 16 vCPUs (AMD EPYC)."]}}